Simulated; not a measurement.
{"formula": "C28H34N4", "space_group": "P-1", "property": "Bader charges", "method": {"name": "r²SCAN+rVV10, with Bader's analysis of the density", "program": "our DFT code", "known_error": "In our tests on over 100 crystals, our DFT code's and VASP's mean charges of an element differed by 0.01 e in the median, and by about 0.3 e at most, in perchlorates, where our DFT code's match a calculation with all the electrons."}, "notes": ["Sites are numbered by element in the order of the structure's list, and are given only where an element's atoms differ by 0.05 e or more.", "A Bader charge is not an oxidation state: in a salt it's usually smaller, and in an alloy it also counts how the atoms share the space.", "Our own script averages the atoms' charges, and gives any maximum of the density on a bond between two like atoms of a non-metal or metalloid to those atoms.", "The remaining notes are on the crystal's structure and ground state.", "In a crystal of molecules, the gap in r²SCAN+rVV10 was typically 35 to 45% narrower than by G₀W₀ in our tests."], "structure": {"cell": {"a": 7.024, "b": 8.627, "c": 9.593, "alpha": 81.8, "beta": 84.3, "gamma": 76.01}, "sites": [["C", "2i", -0.016, 0.212, 0.023], ["C", "2i", 0.1523, 0.2938, 0.0266], ["C", "2i", 0.173, 0.3281, 0.176], ["C", "2i", 0.1781, 0.7052, 0.4014], ["C", "2i", 0.1831, 0.8648, 0.3881], ["C", "2i", 0.2445, 0.4355, 0.5424], ["C", "2i", 0.2474, 0.6003, 0.5218], ["C", "2i", 0.2615, 0.9247, 0.4932], ["C", "2i", 0.3097, 0.3431, 0.6639], ["C", "2i", 0.3236, 0.6613, 0.6295], ["C", "2i", 0.3303, 0.8253, 0.6115], ["C", "2i", 0.3827, 0.4142, 0.7654], ["C", "2i", 0.4411, 0.0639, 0.0448], ["C", "2i", 0.4613, 0.3113, 0.8971], ["H", "2i", 0.0321, 0.8063, 0.0852], ["H", "2i", 0.0098, 0.0943, 0.0869], ["H", "2i", 0.0398, 0.4111, 0.2129], ["H", "2i", 0.1539, 0.7153, 0.935], ["H", "2i", 0.1166, 0.4096, 0.9599], ["H", "2i", 0.1201, 0.6572, 0.3203], ["H", "2i", 0.1246, 0.9458, 0.2973], ["H", "2i", 0.1902, 0.3848, 0.4612], ["H", "2i", 0.1912, 0.2176, 0.2504], ["H", "2i", 0.2662, 0.0508, 0.4809], ["H", "2i", 0.2991, 0.3802, 0.1807], ["H", "2i", 0.3079, 0.2167, 0.6855], ["H", "2i", 0.3344, 0.0128, 0.1158], ["H", "2i", 0.3906, 0.8698, 0.6935], ["H", "2i", 0.394, 0.7623, 0.1323], ["H", "2i", 0.4578, 0.9057, 0.8882], ["H", "2i", 0.4857, 0.3893, 0.9716], ["N", "2i", 0.3352, 0.2044, 0.958], ["N", "2i", 0.3901, 0.567, 0.7492]], "relaxed_in": "r²SCAN+rVV10", "starting_structure": "a measured one from the Crystallography Open Database"}, "values": {"mean_charges_e": {"C": 0.14, "H": 0.03, "N": -1.19}, "charges_of_unlike_sites_e": {"C1": -0.02, "C2": 0.39, "C3": -0.05, "C4": -0.04, "C5": -0.04, "C6": -0.04, "C7": -0.02, "C8": -0.04, "C9": -0.03, "C10": 0.51, "C11": -0.04, "C12": 0.62, "C13": 0.38, "C14": 0.36, "H1": -0.01, "H2": -0.01, "H3": 0.0, "H4": 0.04, "H5": 0.0, "H6": 0.05, "H7": 0.04, "H8": 0.06, "H9": -0.01, "H10": 0.05, "H11": 0.05, "H12": 0.07, "H13": 0.0, "H14": 0.06, "H15": 0.03, "H16": -0.01, "H17": 0.03, "N1": -1.09, "N2": -1.29}, "mean_basin_volumes_Å3": {"C": 9.6, "H": 6.8, "N": 13.2}}, "ground_state": {"method": "r²SCAN+rVV10", "program": "our DFT code", "energy_above_hull_meV_per_atom": 139, "magnetic_order": "none"}, "notes_on_the_results": {"notes": ["The remaining notes are on the crystal's structure and ground state.", "Its volume ends 5% smaller than in the measured structure from which it began. The calculation leaves out thermal and zero-point expansion."]}, "run_times": {"this_property": ["Our DFT code, r²SCAN+rVV10 single point with Bader charges (66 atoms, 80 k-points): 35 s on 16 vCPUs (AMD EPYC)."]}}